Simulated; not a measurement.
{"series": "Knocking Hf, kicked with any ligands of its own, off a rearranged form of amorphous HfO₂ with F, along the normal, after a modification (4 in the cell, or 3.3 per nm²)", "what_changes": "the modifier, and with it the site", "about": "These values are gathered from the members' own records, and the series may have further members that aren't given here. A pair of members is compared in the methods that have both. The methods disagree on it if two put it in opposite orders, each by more than any stated margin, and it's otherwise too close to tell if one is within that margin. Signs are counted likewise. A percentage is null where the mean size is within the margin. Agreement between methods doesn't show that they're right.", "quantities": [{"quantity": "the least kick that takes it off, in eV", "methods_and_checks": ["Molecular dynamics in r²SCAN in VASP, on few k-points, with each threshold found to within 3%. Where surfaces are compared, each has one site, chosen for its few bonds to the host, and beside a foreign atom if any is. It needn't be the easiest site. A group's atoms all get the same velocity, and the threshold for a recoil of just one of them could be quite different. A sample was searched again in other functionals. Three thresholds in r²SCAN were checked against electron-beam damage. A threshold's largest part is the energy to free an atom, which was checked by 24 elements' cohesive energies, without zero-point or spin–orbit terms. In r²SCAN those are a mean of 0.36 eV (6%) off, and the differences between elements 0.51 eV (25%), of which 94% have the right sign. The three thresholds meet the marks that were set beforehand, and those differences miss theirs, of 20%. Neither check has a surface of this sort, so it's unchecked."], "members": [{"member": "O replaced by 2 F: HfF from atom 62, with 6 bonds to F", "note": "HfF₅ leaves. Its own record lists doubts.", "r²SCAN": 15.8}, {"member": "added HF: HfF₂(OH₂) from atom 63, with 4 bonds to F", "note": "HfF₃(OH₂) leaves. Its own record lists doubts."}]}, {"quantity": "the frozen removal energy, in eV", "methods_and_checks": ["In VASP, on few k-points. The energy to take the kicked atoms far away with every atom frozen, theirs and the slab's, as single points on the r²SCAN structure. The slab and the free atoms are each neutral, and each the lowest that a few starting spins led to. The other methods start from r²SCAN's electronic states, and only rVV10 has long-range dispersion. Nothing relaxes, so it's more than a desorption energy. It can't be measured."], "members": [{"member": "O replaced by 2 F: HfF from atom 62, with 6 bonds to F", "note": "Its own record lists doubts.", "r²SCAN": 22.43, "r²SCAN+rVV10": 22.72, "PBEsol": 21.5, "RPBE": 19.49, "HSE06": 23.12}, {"member": "added HF: HfF₂(OH₂) from atom 63, with 4 bonds to F", "note": "Its own record lists doubts.", "r²SCAN": 15.74, "r²SCAN+rVV10": 16.11, "PBEsol": 14.94, "RPBE": 13.27, "HSE06": 16.1}], "agreement": {"margin": 0.1, "all methods": {"on_each_member's_sign": {"agree": 2, "disagree": 0}, "on_each_pair's_order": {"agree": 1, "disagree": 0}}, "r²SCAN+rVV10 against r²SCAN": {"on_each_member's_sign": {"agree": 2, "disagree": 0}, "on_each_pair's_order": {"agree": 1, "disagree": 0}, "mean_difference": 0.33, "mean_absolute_difference_as_percent_of_the_mean_size": 1.7, "mean_absolute_difference_in_changes_between_members_as_percent_of_their_mean_size": 1.2}, "PBEsol against r²SCAN": {"on_each_member's_sign": {"agree": 2, "disagree": 0}, "on_each_pair's_order": {"agree": 1, "disagree": 0}, "mean_difference": -0.865, "mean_absolute_difference_as_percent_of_the_mean_size": 4.5, "mean_absolute_difference_in_changes_between_members_as_percent_of_their_mean_size": 1.9}, "RPBE against r²SCAN": {"on_each_member's_sign": {"agree": 2, "disagree": 0}, "on_each_pair's_order": {"agree": 1, "disagree": 0}, "mean_difference": -2.71, "mean_absolute_difference_as_percent_of_the_mean_size": 14.2, "mean_absolute_difference_in_changes_between_members_as_percent_of_their_mean_size": 7.0}, "HSE06 against r²SCAN": {"on_each_member's_sign": {"agree": 2, "disagree": 0}, "on_each_pair's_order": {"agree": 1, "disagree": 0}, "mean_difference": 0.525, "mean_absolute_difference_as_percent_of_the_mean_size": 2.8, "mean_absolute_difference_in_changes_between_members_as_percent_of_their_mean_size": 4.9}}}]}